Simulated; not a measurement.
{"material": "amorphous Y₀.₅Zr₀.₅O₁.₂₇N₀.₃₂ on GaN", "family": "amorphous insulators on GaN and silicon carbide", "design": {"channel": "GaN", "host": "Zr", "guest": "Y", "share": 0.5, "nitrogen": 0.2}, "what": "one periodic stack of amorphous Y₀.₅Zr₀.₅O₁.₂₇N₀.₃₂ and GaN(0001), with two interfaces", "formula": "Ga120Y21Zr21H18N135O60", "method": "Quenched from the melt with the learned potential PET-MAD, and partly relaxed in r²SCAN with the channel's inner planes held. The barriers use this stack's line-up, HSE06 edges for the channel, and dielectric-dependent PBE0 edges for the vibrating glass. The channel is two mirrored halves, whose backs are capped with hydrogen and face each other across a gap.", "check_against_measurements": {"summary": "Barriers for holes were compared with 18 photoemission values from three groups, mostly of simple oxides on GaN. A change of insulator within one group's values was 0.63 eV off, against 1.03 eV for predicting no change, but among the metal oxides alone it was hardly better than predicting no change. Barriers for electrons failed the same check (1.6 eV off, no better than no change), and oxynitrides, the interface's own dipole and the other properties are unchecked.", "properties": {"barrier for holes": {"bar": "missed, with an error in a change of 0.63 eV, where 0.5 was allowed and predicting no change gives 1.03", "least_change_taken_as_resolved": "0.65 eV"}}, "failed": {"barrier for electrons": "an error in a change of 1.63 eV, against a bar of 0.50 and 1.60 for predicting no change"}}, "known_limit": "Against 12 measured cases on GaN and SiC, ten of this method's conduction edges were within about 0.8 eV, as often high as low. MgO's was about 3 eV too low, and that of an oxide of Al and Ti 1.5 eV too high. So a change in the barrier for electrons between insulators was no better than predicting none.", "caveats": ["By our own rule, a cell is partly crystallised if its cations' strongest Bragg peak is over half a perfect crystal's. Glassy ones have 0.15 to 0.4 of it, and some lie between.", "The hybrid's gaps of these glasses can miss those of real films by about 2 eV either way. Silica's is 9.9 eV against a measured 8.9 (Afanas'ev and Stesmans, 2000), and MgO's barriers on GaN are 2.3 eV for holes and 0.1 for electrons, against a measured 1.2 and 2.8 (Supardan and colleagues, 2019)."], "against_photoemission": "This very pair wasn't compared. In the check's ZrO₂ on GaN, the insulator's conduction edge over the channel's valence edge is 0.32 eV below one group's measured value, and the barrier for holes is 0.75 eV above one group's measured value. Nitrogen moves the valence edge, and this design may miss by another amount.", "quench_ps": 13.8, "partly_crystallised": false, "strongest_bragg_peak_of_the_cations": 0.292, "barriers_ev": {"electrons": 1.271, "holes": 0.078}, "r2scan_gap_at_one_k_point_ev": 1.229, "largest_force_left_ev_angstrom": 0.065, "structure_from_learned_potential": {"lattice_angstrom": [[9.567, 5.524, 0.0], [-9.567, 5.524, 0.0], [0.0, 0.0, 45.774]], "sites_fractional": [["Ga", 0.0056, 0.5031, 0.6146], ["Ga", 0.1627, 0.8286, 0.6123], ["Ga", 0.0072, 0.9984, 0.6128], ["Ga", 0.161, 0.3272, 0.6139], ["Ga", 0.3369, 0.668, 0.6141], ["Ga", 0.3408, 0.1783, 0.6137], ["Ga", 0.5031, 0.5033, 0.6136], ["Ga", 0.6789, 0.8433, 0.615], ["Ga", 0.5026, 0.0039, 0.6103], ["Ga", 0.6714, 0.3361, 0.6128], ["Ga", 0.8341, 0.6696, 0.6135], ["Ga", 0.8358, 0.1699, 0.6095], ["N", 0.17, 0.6656, 0.5991], ["N", 0.3316, 0.0037, 0.5998], ["N", 0.1719, 0.1686, 0.5991], ["N", 0.3328, 0.4972, 0.6007], ["N", 0.5047, 0.8347, 0.5999], ["N", 0.5075, 0.3402, 0.5995], ["N", 0.6664, 0.6698, 0.5995], ["N", 0.8426, 0.0056, 0.5983], ["N", 0.6688, 0.1709, 0.5977], ["N", 0.8385, 0.503, 0.6002], ["N", 0.9999, 0.8312, 0.5979], ["N", 0.0035, 0.3387, 0.5985], ["Ga", 0.167, 0.666, 0.5564], ["Ga", 0.3322, 0.0005, 0.5565], ["Ga", 0.1673, 0.1667, 0.5564], ["Ga", 0.333, 0.4992, 0.557], ["Ga", 0.5008, 0.8326, 0.5567], ["Ga", 0.501, 0.3344, 0.5563], ["Ga", 0.6664, 0.6673, 0.5567], ["Ga", 0.8344, 0.9998, 0.5559], ["Ga", 0.6668, 0.1676, 0.5553], ["Ga", 0.8348, 0.501, 0.5568], ["Ga", 0.9996, 0.8329, 0.5559], ["Ga", 0.0013, 0.335, 0.556], ["N", 0.0, 0.5, 0.5422], ["N", 0.1667, 0.8333, 0.5422], ["N", 0.0, 0.0, 0.5422], ["N", 0.1667, 0.3333, 0.5422], ["N", 0.3333, 0.6667, 0.5422], ["N", 0.3333, 0.1667, 0.5422], ["N", 0.5, 0.5, 0.5422], ["N", 0.6667, 0.8333, 0.5422], ["N", 0.5, 0.0, 0.5422], ["N", 0.6667, 0.3333, 0.5422], ["N", 0.8333, 0.6667, 0.5422], ["N", 0.8333, 0.1667, 0.5422], ["Ga", 0.0, 0.5, 0.4995], ["Ga", 0.1667, 0.8333, 0.4995], ["Ga", 0.0, 0.0, 0.4995], ["Ga", 0.1667, 0.3333, 0.4995], ["Ga", 0.3333, 0.6667, 0.4995], ["Ga", 0.3333, 0.1667, 0.4995], ["Ga", 0.5, 0.5, 0.4995], ["Ga", 0.6667, 0.8333, 0.4995], ["Ga", 0.5, 0.0, 0.4995], ["Ga", 0.6667, 0.3333, 0.4995], ["Ga", 0.8333, 0.6667, 0.4995], ["Ga", 0.8333, 0.1667, 0.4995], ["N", 0.1667, 0.6667, 0.4855], ["N", 0.3333, 1.0, 0.4855], ["N", 0.1667, 0.1667, 0.4855], ["N", 0.3333, 0.5, 0.4855], ["N", 0.5, 0.8333, 0.4855], ["N", 0.5, 0.3333, 0.4855], ["N", 0.6667, 0.6667, 0.4855], ["N", 0.8333, 1.0, 0.4855], ["N", 0.6667, 0.1667, 0.4855], ["N", 0.8333, 0.5, 0.4855], ["N", 0.0, 0.8333, 0.4855], ["N", 1.0, 0.3333, 0.4855], ["Ga", 0.1667, 0.6667, 0.4427], ["Ga", 0.3333, 1.0, 0.4427], ["Ga", 0.1667, 0.1667, 0.4427], ["Ga", 0.3333, 0.5, 0.4427], ["Ga", 0.5, 0.8333, 0.4427], ["Ga", 0.5, 0.3333, 0.4427], ["Ga", 0.6667, 0.6667, 0.4427], ["Ga", 0.8333, 1.0, 0.4427], ["Ga", 0.6667, 0.1667, 0.4427], ["Ga", 0.8333, 0.5, 0.4427], ["Ga", 0.0, 0.8333, 0.4427], ["Ga", 1.0, 0.3333, 0.4427], ["N", 0.0, 0.5, 0.4288], ["N", 0.1667, 0.8333, 0.4288], ["N", 0.0, 0.0, 0.4288], ["N", 0.1667, 0.3333, 0.4288], ["N", 0.3333, 0.6667, 0.4288], ["N", 0.3333, 0.1667, 0.4288], ["N", 0.5, 0.5, 0.4288], ["N", 0.6667, 0.8333, 0.4288], ["N", 0.5, 0.0, 0.4288], ["N", 0.6667, 0.3333, 0.4288], ["N", 0.8333, 0.6667, 0.4288], ["N", 0.8333, 0.1667, 0.4288], ["Ga", 0.0, 0.5, 0.386], ["Ga", 0.1667, 0.8333, 0.386], ["Ga", 0.0, 0.0, 0.386], ["Ga", 0.1667, 0.3333, 0.386], ["Ga", 0.3333, 0.6667, 0.386], ["Ga", 0.3333, 0.1667, 0.386], ["Ga", 0.5, 0.5, 0.386], ["Ga", 0.6667, 0.8333, 0.386], ["Ga", 0.5, 0.0, 0.386], ["Ga", 0.6667, 0.3333, 0.386], ["Ga", 0.8333, 0.6667, 0.386], ["Ga", 0.8333, 0.1667, 0.386], ["N", 0.1667, 0.6667, 0.372], ["N", 0.3333, 1.0, 0.372], ["N", 0.1667, 0.1667, 0.372], ["N", 0.3333, 0.5, 0.372], ["N", 0.5, 0.8333, 0.372], ["N", 0.5, 0.3333, 0.372], ["N", 0.6667, 0.6667, 0.372], ["N", 0.8333, 1.0, 0.372], ["N", 0.6667, 0.1667, 0.372], ["N", 0.8333, 0.5, 0.372], ["N", 0.0, 0.8333, 0.372], ["N", 1.0, 0.3333, 0.372], ["H", 0.3333, 1.0, 0.3497], ["H", 0.1667, 0.1667, 0.3497], ["H", 0.3333, 0.5, 0.3497], ["H", 0.5, 0.8333, 0.3497], ["H", 0.6667, 0.6667, 0.3497], ["H", 0.6667, 0.1667, 0.3497], ["H", 0.8333, 0.5, 0.3497], ["H", 0.0, 0.8333, 0.3497], ["H", 1.0, 0.3333, 0.3497], ["Ga", 0.0003, 0.5023, 0.9991], ["Ga", 0.1762, 0.8389, 0.0001], ["Ga", 0.9914, 0.9933, 0.9962], ["Ga", 0.1626, 0.3263, 0.0008], ["Ga", 0.3252, 0.6596, 0.9973], ["Ga", 0.335, 0.172, 0.9971], ["Ga", 0.5045, 0.503, 0.998], ["Ga", 0.6666, 0.8336, 0.998], ["Ga", 0.4997, 0.9996, 0.0079], ["Ga", 0.6577, 0.3339, 0.003], ["Ga", 0.8351, 0.6653, 0.0097], ["Ga", 0.8324, 0.1687, 0.9992], ["N", 0.1672, 0.6682, 0.0141], ["N", 0.3361, 0.0068, 0.0147], ["N", 0.1613, 0.1568, 0.0134], ["N", 0.3341, 0.4988, 0.0123], ["N", 0.496, 0.8285, 0.0125], ["N", 0.4929, 0.3361, 0.0153], ["N", 0.6682, 0.6699, 0.0144], ["N", 0.8299, 0.9999, 0.0131], ["N", 0.6658, 0.1683, 0.0149], ["N", 0.8321, 0.4967, 0.0157], ["N", 0.0047, 0.834, 0.0134], ["N", 0.9976, 0.3346, 0.0139], ["Ga", 0.1669, 0.6665, 0.0564], ["Ga", 0.3323, 0.0019, 0.0575], ["Ga", 0.1662, 0.1651, 0.0558], ["Ga", 0.3334, 0.4995, 0.0557], ["Ga", 0.4991, 0.8302, 0.0568], ["Ga", 0.4977, 0.3335, 0.057], ["Ga", 0.6642, 0.6666, 0.0576], ["Ga", 0.8338, 0.0003, 0.0558], ["Ga", 0.6686, 0.1681, 0.0579], ["Ga", 0.8341, 0.4978, 0.0583], ["Ga", 0.0033, 0.8369, 0.0573], ["Ga", 1.0, 0.3335, 0.0564], ["N", 0.0, 0.5, 0.0707], ["N", 0.1667, 0.8333, 0.0707], ["N", 0.0, 0.0, 0.0707], ["N", 0.1667, 0.3333, 0.0707], ["N", 0.3333, 0.6667, 0.0707], ["N", 0.3333, 0.1667, 0.0707], ["N", 0.5, 0.5, 0.0707], ["N", 0.6667, 0.8333, 0.0707], ["N", 0.5, 0.0, 0.0707], ["N", 0.6667, 0.3333, 0.0707], ["N", 0.8333, 0.6667, 0.0707], ["N", 0.8333, 0.1667, 0.0707], ["Ga", 0.0, 0.5, 0.1135], ["Ga", 0.1667, 0.8333, 0.1135], ["Ga", 0.0, 0.0, 0.1135], ["Ga", 0.1667, 0.3333, 0.1135], ["Ga", 0.3333, 0.6667, 0.1135], ["Ga", 0.3333, 0.1667, 0.1135], ["Ga", 0.5, 0.5, 0.1135], ["Ga", 0.6667, 0.8333, 0.1135], ["Ga", 0.5, 0.0, 0.1135], ["Ga", 0.6667, 0.3333, 0.1135], ["Ga", 0.8333, 0.6667, 0.1135], ["Ga", 0.8333, 0.1667, 0.1135], ["N", 0.1667, 0.6667, 0.1275], ["N", 0.3333, 1.0, 0.1275], ["N", 0.1667, 0.1667, 0.1275], ["N", 0.3333, 0.5, 0.1275], ["N", 0.5, 0.8333, 0.1275], ["N", 0.5, 0.3333, 0.1275], ["N", 0.6667, 0.6667, 0.1275], ["N", 0.8333, 1.0, 0.1275], ["N", 0.6667, 0.1667, 0.1275], ["N", 0.8333, 0.5, 0.1275], ["N", 0.0, 0.8333, 0.1275], ["N", 1.0, 0.3333, 0.1275], ["Ga", 0.1667, 0.6667, 0.1702], ["Ga", 0.3333, 1.0, 0.1702], ["Ga", 0.1667, 0.1667, 0.1702], ["Ga", 0.3333, 0.5, 0.1702], ["Ga", 0.5, 0.8333, 0.1702], ["Ga", 0.5, 0.3333, 0.1702], ["Ga", 0.6667, 0.6667, 0.1702], ["Ga", 0.8333, 1.0, 0.1702], ["Ga", 0.6667, 0.1667, 0.1702], ["Ga", 0.8333, 0.5, 0.1702], ["Ga", 0.0, 0.8333, 0.1702], ["Ga", 1.0, 0.3333, 0.1702], ["N", 0.0, 0.5, 0.1842], ["N", 0.1667, 0.8333, 0.1842], ["N", 0.0, 0.0, 0.1842], ["N", 0.1667, 0.3333, 0.1842], ["N", 0.3333, 0.6667, 0.1842], ["N", 0.3333, 0.1667, 0.1842], ["N", 0.5, 0.5, 0.1842], ["N", 0.6667, 0.8333, 0.1842], ["N", 0.5, 0.0, 0.1842], ["N", 0.6667, 0.3333, 0.1842], ["N", 0.8333, 0.6667, 0.1842], ["N", 0.8333, 0.1667, 0.1842], ["Ga", 0.0, 0.5, 0.227], ["Ga", 0.1667, 0.8333, 0.227], ["Ga", 0.0, 0.0, 0.227], ["Ga", 0.1667, 0.3333, 0.227], ["Ga", 0.3333, 0.6667, 0.227], ["Ga", 0.3333, 0.1667, 0.227], ["Ga", 0.5, 0.5, 0.227], ["Ga", 0.6667, 0.8333, 0.227], ["Ga", 0.5, 0.0, 0.227], ["Ga", 0.6667, 0.3333, 0.227], ["Ga", 0.8333, 0.6667, 0.227], ["Ga", 0.8333, 0.1667, 0.227], ["N", 0.1667, 0.6667, 0.2409], ["N", 0.3333, 1.0, 0.2409], ["N", 0.1667, 0.1667, 0.2409], ["N", 0.3333, 0.5, 0.2409], ["N", 0.5, 0.8333, 0.2409], ["N", 0.5, 0.3333, 0.2409], ["N", 0.6667, 0.6667, 0.2409], ["N", 0.8333, 1.0, 0.2409], ["N", 0.6667, 0.1667, 0.2409], ["N", 0.8333, 0.5, 0.2409], ["N", 0.0, 0.8333, 0.2409], ["N", 1.0, 0.3333, 0.2409], ["H", 0.3333, 1.0, 0.2632], ["H", 0.1667, 0.1667, 0.2632], ["H", 0.3333, 0.5, 0.2632], ["H", 0.5, 0.8333, 0.2632], ["H", 0.6667, 0.6667, 0.2632], ["H", 0.6667, 0.1667, 0.2632], ["H", 0.8333, 0.5, 0.2632], ["H", 0.0, 0.8333, 0.2632], ["H", 1.0, 0.3333, 0.2632], ["N", 0.1585, 0.8143, 0.6536], ["Zr", 0.6551, 0.6838, 0.6767], ["N", 0.7291, 0.7832, 0.8317], ["O", 0.6189, 0.9749, 0.8244], ["O", 0.2698, 0.2288, 0.8306], ["O", 0.0152, 0.7625, 0.9153], ["O", 0.6844, 0.7351, 0.903], ["O", 0.177, 0.0768, 0.7539], ["N", 0.7405, 0.6214, 0.711], ["O", 0.8351, 0.1865, 0.6499], ["O", 0.6098, 0.8115, 0.7773], ["N", 0.2129, 0.086, 0.8985], ["O", 0.3015, 0.9007, 0.8845], ["Y", 0.1333, 0.4047, 0.9242], ["O", 0.0031, 0.673, 0.8567], ["Zr", 0.2838, 0.279, 0.8769], ["O", 0.3006, 0.5897, 0.7773], ["O", 0.1569, 0.29, 0.7705], ["Y", 0.4711, 0.7284, 0.815], ["O", 0.7997, 0.6445, 0.7778], ["O", 0.2986, 0.6377, 0.9571], ["Zr", 0.1345, 0.6889, 0.9363], ["O", 0.5731, 0.2181, 0.9109], ["O", 0.4984, 0.376, 0.8723], ["Zr", 0.316, 0.9987, 0.6672], ["Zr", 0.9259, 0.2175, 0.8706], ["Y", 0.5434, 0.3528, 0.6886], ["Zr", 0.5043, 0.055, 0.802], ["O", 0.5015, 0.5013, 0.6568], ["N", 0.3389, 0.404, 0.9146], ["O", 0.7611, 0.3549, 0.7164], ["Y", 0.2345, 0.3997, 0.8139], ["Y", 0.8728, 0.3065, 0.7993], ["O", 0.0282, 0.9207, 0.8436], ["Y", 0.1484, 0.023, 0.8034], ["O", 0.7443, 0.1209, 0.7019], ["O", 0.2423, 0.799, 0.7569], ["Zr", 0.1332, 0.44, 0.7459], ["O", 0.9236, 0.1574, 0.8257], ["Y", 0.2947, 0.4557, 0.6791], ["N", 0.9953, 0.5223, 0.9584], ["Zr", 0.9935, 0.1027, 0.7473], ["O", 0.9111, 0.9518, 0.7164], ["Y", 0.6989, 0.36, 0.8722], ["O", 0.1973, 0.9955, 0.7018], ["N", 0.5768, 0.7586, 0.7105], ["Zr", 0.114, 0.8834, 0.8786], ["Y", 0.8662, 0.5573, 0.7403], ["N", 0.3434, 0.1817, 0.9558], ["Zr", 0.3531, 0.2727, 0.7502], ["O", 0.1983, 0.6138, 0.9022], ["Y", 0.4722, 0.693, 0.9253], ["O", 0.4905, 0.7363, 0.8678], ["O", 0.4993, 0.0225, 0.6502], ["Zr", 0.3077, 0.9749, 0.7342], ["O", 0.5174, 0.9128, 0.9206], ["O", 0.8826, 0.3688, 0.8442], ["O", 0.7193, 0.4958, 0.9142], ["O", 0.6413, 0.3509, 0.9645], ["Y", 0.9453, 0.1012, 0.6754], ["O", 0.13, 0.2856, 0.962], ["O", 0.3742, 0.1227, 0.7896], ["O", 0.6872, 0.3422, 0.6549], ["Zr", 0.8352, 0.3306, 0.6757], ["Y", 0.3877, 0.031, 0.926], ["O", 0.1792, 0.5655, 0.8282], ["Y", 0.5218, 0.9463, 0.8713], ["O", 0.0423, 0.261, 0.7168], ["O", 0.7438, 0.0624, 0.8845], ["O", 0.1316, 0.296, 0.654], ["O", 0.0344, 0.6746, 0.7094], ["Y", 0.7784, 0.006, 0.9298], ["N", 0.3601, 0.8803, 0.7011], ["Zr", 0.137, 0.1256, 0.9379], ["O", 0.3803, 0.3785, 0.7135], ["Y", 0.4196, 0.7548, 0.7406], ["O", 0.716, 0.5302, 0.8402], ["O", 0.8212, 0.6762, 0.6532], ["N", 0.2398, 0.5694, 0.7138], ["O", 0.5098, 0.9961, 0.756], ["Zr", 0.1859, 0.6785, 0.683], ["Y", 0.5022, 0.3435, 0.8193], ["Zr", 0.8676, 0.7117, 0.8189], ["O", 0.7984, 0.1668, 0.9596], ["O", 0.4431, 0.4078, 0.7805], ["Y", 0.7995, 0.7042, 0.9355], ["O", 0.9316, 0.9482, 0.7823], ["Y", 0.982, 0.8151, 0.6839], ["O", 0.6574, 0.8158, 0.9581], ["Zr", 0.7848, 0.9691, 0.8055], ["O", 0.4665, 0.1933, 0.7277], ["N", 0.9615, 0.9563, 0.9553], ["Zr", 0.6084, 0.635, 0.8621], ["Zr", 0.6886, 0.1623, 0.7416], ["O", 0.5534, 0.539, 0.9583], ["O", 0.4434, 0.5241, 0.8325], ["O", 0.3776, 0.2021, 0.6551], ["Zr", 0.1647, 0.6834, 0.7927], ["O", 0.0059, 0.1701, 0.9093], ["N", 0.8279, 0.1255, 0.766], ["Zr", 0.5047, 0.3697, 0.9313], ["O", 0.2358, 0.8644, 0.9609], ["O", 0.1466, 0.3527, 0.864], ["Y", 0.7338, 0.7676, 0.7443], ["O", 0.0678, 0.7908, 0.8002], ["Zr", 0.0662, 0.5396, 0.8654], ["Y", 0.7953, 0.3465, 0.9369], ["O", 0.3249, 0.6501, 0.6548], ["N", 0.0088, 0.4929, 0.7705], ["O", 0.0074, 0.4948, 0.6578], ["N", 0.713, 0.8704, 0.6555], ["O", 0.3555, 0.85, 0.8132], ["N", 0.9318, 0.3785, 0.8971], ["Y", 0.5806, 0.9296, 0.68], ["O", 0.6707, 0.2532, 0.7821], ["O", 0.5533, 0.1775, 0.8395], ["O", 0.0281, 0.9924, 0.6528]]}, "structure_after_r2scan": {"lattice_angstrom": [[9.567, 5.524, 0.0], [-9.567, 5.524, 0.0], [0.0, 0.0, 45.774]], "sites_fractional": [["Ga", 0.0044, 0.5008, 0.6144], ["Ga", 0.1612, 0.8264, 0.6121], ["Ga", 0.0045, 0.9964, 0.6129], ["Ga", 0.1613, 0.3264, 0.6136], ["Ga", 0.3344, 0.6651, 0.6141], ["Ga", 0.3388, 0.1744, 0.6134], ["Ga", 0.5021, 0.5018, 0.614], ["Ga", 0.6759, 0.8399, 0.6149], ["Ga", 0.5011, 0.0015, 0.6104], ["Ga", 0.6703, 0.3344, 0.6124], ["Ga", 0.8322, 0.6676, 0.6135], ["Ga", 0.835, 0.1685, 0.61], ["N", 0.1686, 0.6634, 0.5988], ["N", 0.3306, 0.0014, 0.5992], ["N", 0.1703, 0.1662, 0.599], ["N", 0.3325, 0.4957, 0.6004], ["N", 0.5021, 0.8323, 0.5996], ["N", 0.5057, 0.3382, 0.5994], ["N", 0.6649, 0.6673, 0.5992], ["N", 0.8404, 0.0039, 0.5984], ["N", 0.6679, 0.1689, 0.5977], ["N", 0.8377, 0.5015, 0.5999], ["N", 0.9982, 0.8297, 0.5979], ["N", 0.0027, 0.3367, 0.5984], ["Ga", 0.1668, 0.6658, 0.5564], ["Ga", 0.3321, 0.0003, 0.5565], ["Ga", 0.1669, 0.1665, 0.5565], ["Ga", 0.3332, 0.4993, 0.5572], ["Ga", 0.5004, 0.8323, 0.5568], ["Ga", 0.5007, 0.3344, 0.5565], ["Ga", 0.6663, 0.6669, 0.5568], ["Ga", 0.8341, 0.9997, 0.5562], ["Ga", 0.6669, 0.1673, 0.5555], ["Ga", 0.8347, 0.5009, 0.5569], ["Ga", 0.9994, 0.8329, 0.556], ["Ga", 0.0012, 0.3348, 0.5561], ["N", 0.0, 0.5, 0.5422], ["N", 0.1667, 0.8333, 0.5422], ["N", 0.0, 0.0, 0.5422], ["N", 0.1667, 0.3333, 0.5422], ["N", 0.3333, 0.6667, 0.5422], ["N", 0.3333, 0.1667, 0.5422], ["N", 0.5, 0.5, 0.5422], ["N", 0.6667, 0.8333, 0.5422], ["N", 0.5, 0.0, 0.5422], ["N", 0.6667, 0.3333, 0.5422], ["N", 0.8333, 0.6667, 0.5422], ["N", 0.8333, 0.1667, 0.5422], ["Ga", 0.0, 0.5, 0.4995], ["Ga", 0.1667, 0.8333, 0.4995], ["Ga", 0.0, 0.0, 0.4995], ["Ga", 0.1667, 0.3333, 0.4995], ["Ga", 0.3333, 0.6667, 0.4995], ["Ga", 0.3333, 0.1667, 0.4995], ["Ga", 0.5, 0.5, 0.4995], ["Ga", 0.6667, 0.8333, 0.4995], ["Ga", 0.5, 0.0, 0.4995], ["Ga", 0.6667, 0.3333, 0.4995], ["Ga", 0.8333, 0.6667, 0.4995], ["Ga", 0.8333, 0.1667, 0.4995], ["N", 0.1667, 0.6667, 0.4855], ["N", 0.3333, 1.0, 0.4855], ["N", 0.1667, 0.1667, 0.4855], ["N", 0.3333, 0.5, 0.4855], ["N", 0.5, 0.8333, 0.4855], ["N", 0.5, 0.3333, 0.4855], ["N", 0.6667, 0.6667, 0.4855], ["N", 0.8333, 1.0, 0.4855], ["N", 0.6667, 0.1667, 0.4855], ["N", 0.8333, 0.5, 0.4855], ["N", 0.0, 0.8333, 0.4855], ["N", 1.0, 0.3333, 0.4855], ["Ga", 0.1667, 0.6667, 0.4427], ["Ga", 0.3333, 1.0, 0.4427], ["Ga", 0.1667, 0.1667, 0.4427], ["Ga", 0.3333, 0.5, 0.4427], ["Ga", 0.5, 0.8333, 0.4427], ["Ga", 0.5, 0.3333, 0.4427], ["Ga", 0.6667, 0.6667, 0.4427], ["Ga", 0.8333, 1.0, 0.4427], ["Ga", 0.6667, 0.1667, 0.4427], ["Ga", 0.8333, 0.5, 0.4427], ["Ga", 0.0, 0.8333, 0.4427], ["Ga", 1.0, 0.3333, 0.4427], ["N", 0.0, 0.5, 0.4288], ["N", 0.1667, 0.8333, 0.4288], ["N", 0.0, 0.0, 0.4288], ["N", 0.1667, 0.3333, 0.4288], ["N", 0.3333, 0.6667, 0.4288], ["N", 0.3333, 0.1667, 0.4288], ["N", 0.5, 0.5, 0.4288], ["N", 0.6667, 0.8333, 0.4288], ["N", 0.5, 0.0, 0.4288], ["N", 0.6667, 0.3333, 0.4288], ["N", 0.8333, 0.6667, 0.4288], ["N", 0.8333, 0.1667, 0.4288], ["Ga", 0.0, 0.5, 0.386], ["Ga", 0.1667, 0.8333, 0.386], ["Ga", 0.0, 0.0, 0.386], ["Ga", 0.1667, 0.3333, 0.386], ["Ga", 0.3333, 0.6667, 0.386], ["Ga", 0.3333, 0.1667, 0.386], ["Ga", 0.5, 0.5, 0.386], ["Ga", 0.6667, 0.8333, 0.386], ["Ga", 0.5, 0.0, 0.386], ["Ga", 0.6667, 0.3333, 0.386], ["Ga", 0.8333, 0.6667, 0.386], ["Ga", 0.8333, 0.1667, 0.386], ["N", 0.1667, 0.6667, 0.372], ["N", 0.3333, 1.0, 0.372], ["N", 0.1667, 0.1667, 0.372], ["N", 0.3333, 0.5, 0.372], ["N", 0.5, 0.8333, 0.372], ["N", 0.5, 0.3333, 0.372], ["N", 0.6667, 0.6667, 0.372], ["N", 0.8333, 1.0, 0.372], ["N", 0.6667, 0.1667, 0.372], ["N", 0.8333, 0.5, 0.372], ["N", 0.0, 0.8333, 0.372], ["N", 1.0, 0.3333, 0.372], ["H", 0.3333, 1.0, 0.3497], ["H", 0.1667, 0.1667, 0.3497], ["H", 0.3333, 0.5, 0.3497], ["H", 0.5, 0.8333, 0.3497], ["H", 0.6667, 0.6667, 0.3497], ["H", 0.6667, 0.1667, 0.3497], ["H", 0.8333, 0.5, 0.3497], ["H", 0.0, 0.8333, 0.3497], ["H", 1.0, 0.3333, 0.3497], ["Ga", 0.9986, 0.5023, 0.9988], ["Ga", 0.176, 0.839, 0.9999], ["Ga", 0.9899, 0.9927, 0.9957], ["Ga", 0.1619, 0.3265, 0.0006], ["Ga", 0.3244, 0.6592, 0.9968], ["Ga", 0.3342, 0.1723, 0.9967], ["Ga", 0.5052, 0.5035, 0.9984], ["Ga", 0.6655, 0.8338, 0.9972], ["Ga", 0.4998, 0.9998, 0.0072], ["Ga", 0.6564, 0.3322, 0.0026], ["Ga", 0.8349, 0.6655, 0.0093], ["Ga", 0.8323, 0.1687, 0.9988], ["N", 0.1669, 0.6681, 0.014], ["N", 0.3362, 0.0068, 0.0146], ["N", 0.1608, 0.1576, 0.0133], ["N", 0.334, 0.4988, 0.0122], ["N", 0.4952, 0.8281, 0.0123], ["N", 0.493, 0.3361, 0.0153], ["N", 0.6687, 0.6714, 0.0144], ["N", 0.8288, 0.9997, 0.0129], ["N", 0.6661, 0.1678, 0.015], ["N", 0.83, 0.4961, 0.0155], ["N", 0.0046, 0.8342, 0.0135], ["N", 0.9973, 0.335, 0.0139], ["Ga", 0.167, 0.6665, 0.0562], ["Ga", 0.3325, 0.002, 0.0572], ["Ga", 0.166, 0.165, 0.0556], ["Ga", 0.3332, 0.4995, 0.0555], ["Ga", 0.499, 0.8303, 0.0564], ["Ga", 0.4974, 0.3333, 0.0568], ["Ga", 0.6643, 0.667, 0.0574], ["Ga", 0.8334, 0.0003, 0.0555], ["Ga", 0.6685, 0.1679, 0.0576], ["Ga", 0.8337, 0.4978, 0.058], ["Ga", 0.0033, 0.8369, 0.057], ["Ga", 0.9997, 0.3335, 0.0562], ["N", 0.0, 0.5, 0.0707], ["N", 0.1667, 0.8333, 0.0707], ["N", 0.0, 0.0, 0.0707], ["N", 0.1667, 0.3333, 0.0707], ["N", 0.3333, 0.6667, 0.0707], ["N", 0.3333, 0.1667, 0.0707], ["N", 0.5, 0.5, 0.0707], ["N", 0.6667, 0.8333, 0.0707], ["N", 0.5, 0.0, 0.0707], ["N", 0.6667, 0.3333, 0.0707], ["N", 0.8333, 0.6667, 0.0707], ["N", 0.8333, 0.1667, 0.0707], ["Ga", 0.0, 0.5, 0.1135], ["Ga", 0.1667, 0.8333, 0.1135], ["Ga", 0.0, 0.0, 0.1135], ["Ga", 0.1667, 0.3333, 0.1135], ["Ga", 0.3333, 0.6667, 0.1135], ["Ga", 0.3333, 0.1667, 0.1135], ["Ga", 0.5, 0.5, 0.1135], ["Ga", 0.6667, 0.8333, 0.1135], ["Ga", 0.5, 0.0, 0.1135], ["Ga", 0.6667, 0.3333, 0.1135], ["Ga", 0.8333, 0.6667, 0.1135], ["Ga", 0.8333, 0.1667, 0.1135], ["N", 0.1667, 0.6667, 0.1275], ["N", 0.3333, 1.0, 0.1275], ["N", 0.1667, 0.1667, 0.1275], ["N", 0.3333, 0.5, 0.1275], ["N", 0.5, 0.8333, 0.1275], ["N", 0.5, 0.3333, 0.1275], ["N", 0.6667, 0.6667, 0.1275], ["N", 0.8333, 1.0, 0.1275], ["N", 0.6667, 0.1667, 0.1275], ["N", 0.8333, 0.5, 0.1275], ["N", 0.0, 0.8333, 0.1275], ["N", 1.0, 0.3333, 0.1275], ["Ga", 0.1667, 0.6667, 0.1702], ["Ga", 0.3333, 1.0, 0.1702], ["Ga", 0.1667, 0.1667, 0.1702], ["Ga", 0.3333, 0.5, 0.1702], ["Ga", 0.5, 0.8333, 0.1702], ["Ga", 0.5, 0.3333, 0.1702], ["Ga", 0.6667, 0.6667, 0.1702], ["Ga", 0.8333, 1.0, 0.1702], ["Ga", 0.6667, 0.1667, 0.1702], ["Ga", 0.8333, 0.5, 0.1702], ["Ga", 0.0, 0.8333, 0.1702], ["Ga", 1.0, 0.3333, 0.1702], ["N", 0.0, 0.5, 0.1842], ["N", 0.1667, 0.8333, 0.1842], ["N", 0.0, 0.0, 0.1842], ["N", 0.1667, 0.3333, 0.1842], ["N", 0.3333, 0.6667, 0.1842], ["N", 0.3333, 0.1667, 0.1842], ["N", 0.5, 0.5, 0.1842], ["N", 0.6667, 0.8333, 0.1842], ["N", 0.5, 0.0, 0.1842], ["N", 0.6667, 0.3333, 0.1842], ["N", 0.8333, 0.6667, 0.1842], ["N", 0.8333, 0.1667, 0.1842], ["Ga", 0.0, 0.5, 0.227], ["Ga", 0.1667, 0.8333, 0.227], ["Ga", 0.0, 0.0, 0.227], ["Ga", 0.1667, 0.3333, 0.227], ["Ga", 0.3333, 0.6667, 0.227], ["Ga", 0.3333, 0.1667, 0.227], ["Ga", 0.5, 0.5, 0.227], ["Ga", 0.6667, 0.8333, 0.227], ["Ga", 0.5, 0.0, 0.227], ["Ga", 0.6667, 0.3333, 0.227], ["Ga", 0.8333, 0.6667, 0.227], ["Ga", 0.8333, 0.1667, 0.227], ["N", 0.1667, 0.6667, 0.2409], ["N", 0.3333, 1.0, 0.2409], ["N", 0.1667, 0.1667, 0.2409], ["N", 0.3333, 0.5, 0.2409], ["N", 0.5, 0.8333, 0.2409], ["N", 0.5, 0.3333, 0.2409], ["N", 0.6667, 0.6667, 0.2409], ["N", 0.8333, 1.0, 0.2409], ["N", 0.6667, 0.1667, 0.2409], ["N", 0.8333, 0.5, 0.2409], ["N", 0.0, 0.8333, 0.2409], ["N", 1.0, 0.3333, 0.2409], ["H", 0.3333, 1.0, 0.2632], ["H", 0.1667, 0.1667, 0.2632], ["H", 0.3333, 0.5, 0.2632], ["H", 0.5, 0.8333, 0.2632], ["H", 0.6667, 0.6667, 0.2632], ["H", 0.6667, 0.1667, 0.2632], ["H", 0.8333, 0.5, 0.2632], ["H", 0.0, 0.8333, 0.2632], ["H", 1.0, 0.3333, 0.2632], ["N", 0.1566, 0.811, 0.6531], ["Zr", 0.6514, 0.6827, 0.6779], ["N", 0.7257, 0.7896, 0.8314], ["O", 0.6191, 0.9852, 0.8244], ["O", 0.2685, 0.2377, 0.8306], ["O", 0.0099, 0.7612, 0.9153], ["O", 0.6763, 0.734, 0.9026], ["O", 0.1786, 0.0779, 0.7538], ["N", 0.763, 0.6512, 0.7113], ["O", 0.837, 0.1875, 0.6501], ["O", 0.6109, 0.8236, 0.7777], ["N", 0.21, 0.0884, 0.8985], ["O", 0.2986, 0.9066, 0.8829], ["Y", 0.1334, 0.4085, 0.9246], ["O", 0.0024, 0.6783, 0.8566], ["Zr", 0.2831, 0.2825, 0.8771], ["O", 0.2997, 0.5959, 0.7776], ["O", 0.1719, 0.3, 0.7707], ["Y", 0.4694, 0.7365, 0.8148], ["O", 0.803, 0.6555, 0.7781], ["O", 0.2957, 0.6364, 0.9568], ["Zr", 0.1268, 0.6882, 0.9365], ["O", 0.5638, 0.2188, 0.9093], ["O", 0.4967, 0.3855, 0.8711], ["Zr", 0.3124, 0.9906, 0.6679], ["Zr", 0.9251, 0.2253, 0.8708], ["Y", 0.5305, 0.3375, 0.6867], ["Zr", 0.5046, 0.0633, 0.8012], ["O", 0.4987, 0.4977, 0.6568], ["N", 0.3369, 0.4024, 0.9149], ["O", 0.7516, 0.3572, 0.7156], ["Y", 0.2243, 0.4042, 0.8158], ["Y", 0.867, 0.3116, 0.7997], ["O", 0.0262, 0.9272, 0.8439], ["Y", 0.1492, 0.0302, 0.8037], ["O", 0.7482, 0.1294, 0.7018], ["O", 0.2357, 0.7999, 0.7565], ["Zr", 0.1379, 0.4484, 0.7471], ["O", 0.9265, 0.1681, 0.8261], ["Y", 0.2917, 0.4538, 0.6802], ["N", 0.9868, 0.5217, 0.9585], ["Zr", 0.9988, 0.1121, 0.748], ["O", 0.9139, 0.9661, 0.7169], ["Y", 0.6978, 0.3688, 0.8719], ["O", 0.1885, 0.9885, 0.7013], ["N", 0.576, 0.7615, 0.711], ["Zr", 0.1086, 0.8853, 0.8786], ["Y", 0.8596, 0.5588, 0.7405], ["N", 0.3378, 0.1811, 0.9557], ["Zr", 0.3572, 0.2807, 0.7505], ["O", 0.2008, 0.6203, 0.9029], ["Y", 0.464, 0.702, 0.9227], ["O", 0.4875, 0.7435, 0.8674], ["O", 0.4972, 0.0175, 0.6499], ["Zr", 0.3017, 0.9775, 0.7343], ["O", 0.5116, 0.9177, 0.9199], ["O", 0.8866, 0.3791, 0.8447], ["O", 0.7152, 0.4942, 0.9148], ["O", 0.631, 0.3317, 0.9641], ["Y", 0.9537, 0.1096, 0.6764], ["O", 0.1248, 0.2871, 0.9621], ["O", 0.376, 0.135, 0.7901], ["O", 0.6848, 0.3386, 0.6539], ["Zr", 0.8325, 0.3317, 0.6759], ["Y", 0.3813, 0.0322, 0.9253], ["O", 0.1823, 0.5769, 0.8289], ["Y", 0.5223, 0.9582, 0.8707], ["O", 0.0552, 0.2702, 0.7169], ["O", 0.7424, 0.0717, 0.885], ["O", 0.1352, 0.2959, 0.6535], ["O", 0.025, 0.6601, 0.708], ["Y", 0.7778, 0.0071, 0.9291], ["N", 0.3582, 0.88, 0.701], ["Zr", 0.1343, 0.128, 0.9378], ["O", 0.3874, 0.382, 0.7128], ["Y", 0.4204, 0.7617, 0.7411], ["O", 0.7147, 0.5379, 0.8398], ["O", 0.8159, 0.6715, 0.6527], ["N", 0.2416, 0.5734, 0.7143], ["O", 0.5074, 0.0018, 0.7558], ["Zr", 0.1817, 0.674, 0.683], ["Y", 0.5013, 0.3512, 0.8185], ["Zr", 0.8667, 0.7197, 0.819], ["O", 0.7969, 0.1653, 0.9593], ["O", 0.4766, 0.4218, 0.7771], ["Y", 0.7878, 0.7, 0.9354], ["O", 0.9338, 0.9586, 0.7829], ["Y", 0.975, 0.8098, 0.6843], ["O", 0.6525, 0.8158, 0.9573], ["Zr", 0.7849, 0.9764, 0.8061], ["O", 0.459, 0.1902, 0.7264], ["N", 0.9592, 0.9569, 0.9549], ["Zr", 0.6029, 0.638, 0.8612], ["Zr", 0.6879, 0.1676, 0.7415], ["O", 0.5616, 0.5367, 0.9593], ["O", 0.4401, 0.53, 0.8308], ["O", 0.3729, 0.1937, 0.6543], ["Zr", 0.1622, 0.6907, 0.793], ["O", 0.0028, 0.1726, 0.9093], ["N", 0.8311, 0.1353, 0.7659], ["Zr", 0.5008, 0.3681, 0.9319], ["O", 0.2321, 0.8626, 0.9608], ["O", 0.1469, 0.3605, 0.8652], ["Y", 0.7393, 0.7807, 0.745], ["O", 0.0682, 0.7998, 0.8007], ["Zr", 0.0675, 0.5469, 0.8658], ["Y", 0.7911, 0.3431, 0.9362], ["O", 0.3178, 0.6418, 0.6544], ["N", 0.0077, 0.4974, 0.7711], ["O", 0.0049, 0.4915, 0.6567], ["N", 0.703, 0.8625, 0.6552], ["O", 0.356, 0.8598, 0.8118], ["N", 0.933, 0.3864, 0.8974], ["Y", 0.5838, 0.9329, 0.6808], ["O", 0.6699, 0.26, 0.7806], ["O", 0.5612, 0.1914, 0.8386], ["O", 0.0188, 0.9885, 0.6526]]}, "definitions": "The barrier for holes is the channel's valence edge less the insulator's, and that for electrons is the insulator's conduction edge less the channel's. By our own rule, the glass's valence edge passes over one filled level for every 20 anions, which in oxides usually puts it 0.2 to 0.7 eV under the highest, and with nitrogen can put it further. Its conduction edge passes over up to as many empty levels that are spread over fewer than ten atoms.", "run_times": ["r²SCAN and HSE06 on the channel's crystal (4 atoms): 11 s on 16 vCPUs (Intel Xeon).", "melt, quench and vibrations of the glass with PET-MAD, 6 runs (99 atoms): 1,512 to 1,624 s each on 4 vCPUs (AMD EPYC).", "r²SCAN relaxation of the glass in the DFT code, 6 runs (99 atoms): 198 to 818 s each on 16 vCPUs (AMD EPYC, Intel Xeon).", "levels of the glass in the DFT code, once with HSE06 and twice with dielectric-dependent PBE0, 6 runs (99 atoms): 198 to 499 s each on 16 vCPUs (AMD EPYC, Intel Xeon).", "melt and quench of the insulator on the channel with PET-MAD, 10 runs (285 atoms): 1,061 to 1,895 s each on 16 vCPUs (AMD EPYC).", "r²SCAN relaxation of the stack in the DFT code, 10 runs (375 atoms): 337 to 793 s each on 16 vCPUs (AMD EPYC, Intel Xeon)."]}